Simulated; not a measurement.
{"formula": "SrAs3", "space_group": "C2/m", "property": "refractive index and optical absorption", "method": {"name": "r²SCAN+rVV10 by independent particles, moved to HSE06's gap, without excitons, local fields, phonons or spin–orbit coupling", "program": "dft", "known_error": "In our tests on 54 crystals with direct gaps over 1.2 eV, it missed the refractive index measured below the gap by 3% on average, while Abbe numbers were about a quarter too high, and absorption near the edge was often only half the measured."}, "notes": ["Coordinates of k are in the reciprocal axes of the conventional cell.", "The remaining notes are on the crystal's structure and ground state.", "A crystal with this formula and space group has been made, but this one began from another, predicted structure, and needn't have the same arrangement of atoms."], "caution": "Some of these results are doubtful; see the notes after them.", "values": {"refractive_index_at_long_wavelengths": 3.55, "electronic_permittivity": 12.6, "refractive_index_at_589_nm": 4.08, "refractive_index_at_589_nm_by_polarisation": {"along b": 3.95, "nearly perpendicular to the ab plane": 3.97, "at 6° from a": 4.32}, "birefringence_at_long_wavelengths": 0.539, "birefringence_at_589_nm": 0.365, "abbe_number": null, "onset_of_direct_absorption_at_1_per_μm_eV": 1.03, "onset_above_band_gap_eV": 0.63, "onset_of_direct_absorption_at_10_per_μm_eV": 1.69, "direct_absorption_at_589_nm_per_μm": 20, "efficiency_of_an_ideal_solar_cell_0.5_μm_thick_by_direct_absorption_percent": 7.2}, "structure": {"cell": {"a": 11.94, "b": 7.803, "c": 8.893, "beta": 102.6}, "sites": [["Sr", "4i", 0.0354, 0, 0.2416], ["Sr", "4i", 0.2931, 0, 0.7297], ["As", "4i", 0.3138, 0, 0.3356], ["As", "4i", 0.4289, 0, 0.1385], ["As", "8j", 0.1041, 0.2517, 0.518], ["As", "8j", 0.1466, 0.2364, 0.9944]], "relaxed_in": "r²SCAN+rVV10", "starting_structure": "a guess, made by putting other elements into another crystal's structure, and relaxing or resizing it with learned potentials"}, "ground_state": {"method": "r²SCAN+rVV10", "program": "dft", "energy_above_hull_meV_per_atom": 19, "magnetic_order": "none"}, "notes_on_the_results": {"notes": ["Every transition is moved up by 0.30 eV, which makes the least direct gap 0.60 eV, as in HSE06. The band gap in HSE06 is 0.39 eV, and without phonons nothing is absorbed between the two.", "The transition across r²SCAN+rVV10's least direct gap, at a point near k = (0.95, 0, −0.31), is weak: its Kane energy 2|p|²/m is 0.16 eV, as a mean over polarisations. The first transition at that point whose mean Kane energy is 1 eV or more lies 1.37 eV higher.", "Direct absorption that is under 1 per μm, but can still matter in a thick piece, begins at the least direct gap of 0.60 eV.", "Some polarisation reaches 1 per μm at 0.61 eV, and at 1.44 eV all of them do, a spread of 0.83 eV. The first polarisation lies along b and the last at 21° from a, 90° apart. In between, the strongest absorption falls back to 1.3 per μm, at 0.84 eV.", "Up to 8 eV, the mean ε₂, smoothed by 0.1 eV, has a peak of 15 at 3.6 eV.", "Light of 589 nm lies above the direct gap, so the index there is the real part of a complex one, which we haven't tested and which can change fast with the wavelength. The mean index doesn't rise from 656 nm to 486, where it is 4.09 and 3.97, so it has no Abbe number.", "Sunlight (AM1.5G) offers 67.0 mA/cm² above the band gap of 0.39 eV, of which a film 500 nm thick on a mirror, with no reflection at its front, absorbs 53.0 by direct transitions. With only the radiative loss of a perfect absorber with that gap, a film's efficiency would be 7.2%. That is as uncertain as the absorption near the edge.", "The shift exceeds the gap that it corrects, so the strength of the absorption near the edge is uncertain.", "The onsets share the error of HSE06's gap. In our tests on 27 semiconductors to which it gave under 1 eV, HSE06 missed the measured gap by 0.2 eV on average.", "The remaining notes are on the crystal's structure and ground state.", "The crystal lies 19 meV per atom above another structure of this formula, one from the Materials Project in space group C2/m too but with its atoms arranged differently.", "In r²SCAN+rVV10, a gap as narrow as this crystal's is often half the real one, or less."]}, "run_times": {"this_property": ["HSE06 single point with band energies, 3 runs (16 atoms, 36 k-points): from 36 s (bands at 9 k-points) to 47 s (bands at 6 k-points) on 16 vCPUs (AMD EPYC), summing to 2.1 min.", "r²SCAN+rVV10 single point with independent-particle optics (16 atoms, 84 k-points, 42-point k-mesh for the optics, 204 bands, k·p interpolation between the k-points): 47 s on 16 vCPUs (AMD EPYC).", "r²SCAN+rVV10 single point with independent-particle optics (16 atoms, 84 k-points, 1 k-point for the optics, 41 empty bands): 20 s on 16 vCPUs (AMD EPYC).", "Together these used 51 vCPU-minutes."]}}